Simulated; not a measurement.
{"formula": "MnP4O12", "space_group": "P2_1", "property": "band gap", "method": {"name": "HSE06, without phonons or spin–orbit coupling", "program": "dft", "known_error": "In our tests on 44 magnetic insulators of 3d metals, HSE06 missed the measured gap, mostly an edge of absorption, by 0.7 eV on average, and was usually too wide."}, "notes": ["Excitations within a partly filled d shell can absorb light far below this gap.", "Coordinates of k are in the reciprocal axes of the conventional cell.", "The remaining notes are on the crystal's structure and ground state.", "r²SCAN+U can choose the wrong magnetic order, or give one to a crystal that really has none."], "caution": "The crystal's structure or ground state is in some doubt; see the notes after the results.", "values": {"band_gap_eV": 2.69, "gap_type": "direct", "valence_top_at": "zone-boundary point k = (0.5, 0, 0)", "conduction_bottom_at": "zone-boundary point k = (0.5, 0, 0)", "least_direct_gap_eV": 2.69, "sizes_of_the_largest_moments_within_atomic_spheres_μB": {"Mn": 2.57}}, "structure": {"cell": {"a": 5.018, "b": 13.242, "c": 7.259, "beta": 101.63}, "sites": [["Mn", "2a", 0.009, -0.0001, 0.0139], ["P", "2a", 0.2758, 0.5943, 0.3624], ["P", "2a", 0.3854, 0.9449, 0.4103], ["P", "2a", 0.4686, 0.3633, 0.9303], ["P", "2a", 0.4816, 0.136, 0.949], ["O", "2a", 0.1228, 0.5086, 0.2431], ["O", "2a", 0.1336, 0.9829, 0.273], ["O", "2a", 0.1365, 0.688, 0.3862], ["O", "2a", 0.1968, 0.3781, 0.9835], ["O", "2a", 0.2139, 0.1212, 1.0091], ["O", "2a", 0.2827, 0.5785, 0.9344], ["O", "2a", 0.3037, 0.9272, 0.9624], ["O", "2a", 0.3531, 0.8945, 0.5813], ["O", "2a", 0.4192, 0.5429, 0.5536], ["O", "2a", 0.4423, 0.7511, 0.0211], ["O", "2a", 0.4464, 0.3756, 0.7135], ["O", "2a", 0.4586, 0.1149, 0.7354]], "relaxed_in": "r²SCAN+U (U = 1.7 eV on Mn)", "starting_structure": "a calculated one from the Alexandria database"}, "ground_state": {"method": "r²SCAN+U", "program": "dft", "energy_above_hull_meV_per_atom": 41, "band_gap_eV": 1.5, "magnetic_order": "ferromagnetic", "kind_of_order_is_decided_in_this_method": false}, "notes_on_the_results": {"notes": ["Both edges belong to the majority spin.", "The valence bands are as high at the zone-boundary point k = (0.5, 0, −0.5), to within 0.01 eV.", "The remaining notes are on the crystal's structure and ground state.", "Another structure of this formula, one from the Materials Project in space group Pbcn, lies 9 meV per atom below the crystal.", "The magnetic order is undecided, since the lowest states are too close to rank with confidence."]}, "run_times": {"this_property": ["HSE06 single point with band energies (34 atoms, 18 k-points, bands at 6 k-points, spin-polarised): 2.0 min on 16 vCPUs (AMD EPYC)."]}}